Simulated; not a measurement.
{"formula": "RbBF4", "space_group": "Pnma", "property": "Bader charges", "method": {"name": "r²SCAN, with Bader's analysis of the density", "program": "our DFT code", "known_error": "In our tests on over 100 crystals, our DFT code's and VASP's mean charges of an element differed by 0.01 e in the median, and by about 0.3 e at most, in perchlorates, where our DFT code's match a calculation with all the electrons."}, "notes": ["A Bader charge is not an oxidation state: in a salt it's usually smaller, and in an alloy it also counts how the atoms share the space.", "Our own script averages the atoms' charges, and gives any maximum of the density on a bond between two like atoms of a non-metal or metalloid to those atoms.", "The remaining notes are on the crystal's structure and ground state.", "The gap of a halide in r²SCAN is typically 25 to 35% too narrow, by our tests."], "caution": "The crystal's structure or ground state is in some doubt; see the notes after the results.", "structure": {"cell": {"a": 9.089, "b": 5.514, "c": 7.246}, "sites": [["Rb", "4c", 0.1858, 0.25, 0.1601], ["B", "4c", 0.0617, 0.25, 0.6934], ["F", "4c", 0.173, 0.25, 0.5599], ["F", "4c", 0.4228, 0.25, 0.8882], ["F", "8d", 0.0772, 0.0428, 0.8057]], "relaxed_in": "r²SCAN", "starting_structure": "a calculated one from the Materials Project"}, "values": {"mean_charges_e": {"Rb": 0.94, "B": 2.52, "F": -0.86}, "mean_basin_volumes_Å3": {"Rb": 25.1, "B": 1.0, "F": 15.9}}, "ground_state": {"method": "r²SCAN", "program": "our DFT code", "energy_above_hull_meV_per_atom": 0, "magnetic_order": "none"}, "notes_on_the_results": {"notes": ["The remaining notes are on the crystal's structure and ground state.", "Only estimates put some other structures of this formula higher, so one may still be lower. They rest partly on a stored DFT result in ABINIT's r²SCAN, shifted by a fit to the scale of our DFT code's r²SCAN, and partly on a structure that a learned potential relaxed, and DFT didn't."]}, "run_times": {"this_property": ["Our DFT code, r²SCAN single point with Bader charges (24 atoms, 120 k-points): 12 s on 16 vCPUs (AMD EPYC)."]}}